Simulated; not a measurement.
{"formula": "BaTi2O5", "space_group": "Pnma", "property": "point defect", "of": {"defect": "K on Ba's site"}, "method": {"name": "HSE06 supercell at one k-point, with the atoms held where r²SCAN left them after a search in PBEsol, and corrected for its size", "program": "VASP 6.6.1, with our DFT code for the band gap and the permittivities, and pydefect 0.10.1 for the correction", "known_error": "Only two deep acceptors' levels were checked, which were 0.06 and 0.13 eV deeper than measured."}, "notes": ["Charges from +1 to −1 were calculated, in a supercell of 96 atoms whose images lie 10.3 Å apart. There, at one mean-value k-point, away from Γ, VASP relaxed eight defect structures with PBEsol, and then, with r²SCAN, the best at each charge that the defect held. A relaxation stops, often at its first step in the second functional, once it is predicted to gain under 4 meV more in the first or 8 meV in the second, and that gain is counted. One that runs out of steps may have up to 50 meV left. The size correction (after Kumagai and Oba) uses a static permittivity of 15 to 25 by axis.", "This K has no valence electron left to give once the defect's charge is −1, so at +1 the further holes are on the host's atoms, some of which may have formed a new bond. Only the nearest neighbours are listed, so longer bonds may be left out.", "In such a compound of Ti, HSE06's gap may be too wide as well as too narrow, and the levels' depths err with it.", "The remaining notes are on the crystal's structure and ground state.", "In a wide-gap oxide of Ti, V, Nb, Ta, Mo or W, the gap in r²SCAN is typically 0 to 15% below the measured edge of absorption, by our tests."], "caution": "Some of these results are doubtful; see the notes after them.", "structure": {"cell": {"a": 10.304, "b": 3.919, "c": 10.913}, "sites": [["Ba", "4c", 0.05, 0.25, 0.177], ["Ti", "4c", 0.1468, 0.25, 0.5923], ["Ti", "4c", 0.2662, 0.25, 0.8974], ["O", "4c", 0.0996, 0.25, 0.9246], ["O", "4c", 0.1992, 0.25, 0.417], ["O", "4c", 0.2654, 0.25, 0.7201], ["O", "4c", 0.3258, 0.25, 0.0694], ["O", "4c", 0.4893, 0.25, 0.8508]], "relaxed_in": "r²SCAN", "starting_structure": "a calculated one from the Materials Project"}, "values": {"host_band_gap_eV": 4.54, "stable_charges": null, "transition_levels": [{"charges": "+1/-1", "above_valence_band_eV": null, "below_conduction_band_eV": null}]}, "ground_state": {"method": "r²SCAN", "program": "our DFT code", "energy_above_hull_meV_per_atom": 1, "magnetic_order": "none"}, "notes_on_the_results": {"notes": ["VASP then ran HSE06 on three of the defect's structures and on the perfect cell, with the atoms held. Those are the states that were stable in r²SCAN or might become so, and the hybrid hasn't tested any other charge. The valence-band top is the perfect cell's highest level, moved by r²SCAN's step from its k-point to the true top, and the gap of 4.5 eV is HSE06's by our DFT code.", "The study in r²SCAN has these doubts. At a charge of +1, but for the move of the valence-band top to HSE06's, holes are bound hardly more deeply than in the perfect crystal, if at all, and may lie on the host. So that charge isn't counted. Whether a charge more positive than −1 is stable isn't known, since that turns on an energy that this method can't give. The hybrid ran only on its structures, so a level beside a charge of +1 isn't settled here either.", "As the Fermi level rises through the gap, the defect's charge seems to go from +1 to −1. (+1/−1) isn't settled, and came out 1.12 eV above the valence-band top and 3.41 eV below the conduction-band bottom. It takes more than one electron at once (negative U), and there the charge 0 lies 0.28 eV higher.", "Counting from the valence-band top, the study from r²SCAN's energies, in the same gap, has (+1/−1) at 1.02 eV. Not all of that study's levels are settled.", "At a charge of −1, it has 9 O at 2.76 to 3.19 Å, where Ba had 9 O at 2.73 to 3.07 Å. At a charge of +1, it has 9 O at 2.73 to 3.17 Å, where Ba had 9 O at 2.73 to 3.07 Å, and one O atom has moved 1.3 Å off its site.", "At a charge of 0, HSE06 leaves a force of 1.1 eV/Å, net of any in the perfect cell, on an atom of a localised state that misses being stable by 0.28 eV, so that state might gain up to some tenths of an eV by relaxing."]}, "run_times": {"this_property": ["Our DFT code, r²SCAN single point (32 atoms, 24 k-points): 22 s on 4 vCPUs (AMD EPYC).", "Our DFT code, HSE06 single point with band energies (32 atoms, 12 k-points, bands at 1 k-point): 1.8 min on 16 vCPUs (AMD EPYC).", "Our DFT code, r²SCAN single point with band energies (32 atoms, 48 k-points, bands at 4 k-points): 11 s on 16 vCPUs (AMD EPYC).", "Our DFT code, r²SCAN DFPT Γ-point phonons, permittivity and Born charges with their ground state (32 atoms, 24 k-points, further k-points of its own for the field's response): 1.7 min on 16 vCPUs (AMD EPYC).", "pydefect, finite-size charge corrections, 18 runs: 2 to 4 s each on 4 vCPUs (AMD EPYC), summing to 44 s.", "Its runs, timed or not, include those on the perfect crystal, and the semilocal search for the defect's structures."]}}